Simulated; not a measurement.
{"formula": "NaFeF6", "space_group": "P4_2nm", "property": "orbital make-up of the electronic states", "method": {"name": "r²SCAN+U (U = 2.5 eV on Fe), with Löwdin's projections of the states", "program": "our DFT code", "known_error": "In our tests on eleven compounds of Cr to Ni, VASP's U, which acts on other orbitals than our DFT code's, gave the d states 1 to 9 points more of the valence edge, in one made the lowest empty state another band's, and moved the d states' centre up by up to 0.4 eV and the anion's p down by up to 0.6 in the five where those were compared, while another choice of orbitals often changes a share by 10 to 60% of itself."}, "notes": ["Our DFT code projects the states on free atoms' orbitals, made orthogonal by Löwdin's method, and our own script averages over energy, so counts and shares are approximate.", "A shell's centre is the mean energy of the middle 80% of its filled states, over all its element's atoms, and its marks are the means around their 10% and 90% points. Its count includes its share of the bonds, so a formally empty shell has one too.", "What a shell has below the lowest energy that is counted, as in the 2s bands of N, O and F, is left out, so its count can be short.", "Energies are from the valence-band top, and states are counted down to −12 eV. A shell may have gaps between its marks, so its centre is a mean and needn't be a level. Weight in a distant band can pull a mark far out, and the centre too.", "The U lowers the filled states of the shell that it acts on and raises the empty ones, so these figures depend on its size.", "The shares of the highest filled and the lowest empty state are means over any states that are degenerate with them. Those within 0.3 eV can differ, since a flatter band nearby can outweigh that state.", "The rest of the states lies in shells that aren't named, such as most elements' outer s, or in no orbital, as between the atoms. Most metals' empty p shells aren't projected on, so their neighbours' counts and shares take in part of that weight.", "The remaining notes are on the crystal's structure and ground state.", "In our tests on five chlorides and bromides, the gap in r²SCAN with a U was up to 1.5 eV too narrow. We have tested no fluoride, whose gap may be several eV too narrow.", "r²SCAN+U can choose the wrong magnetic order, or give one to a crystal that really has none."], "caution": "The crystal's structure or ground state is in some doubt; see the notes after the results.", "structure": {"cell": {"a": 5.028, "c": 9.12}, "sites": [["Na", "2a", 0, 0, 0], ["Fe", "2a", 0, 0, 0.3563], ["F", "4c", 0.1725, 0.1725, 0.2185], ["F", "4c", 0.1751, 0.1751, 0.492], ["F", "4c", 0.2536, 0.2536, 0.8548]], "relaxed_in": "r²SCAN+U (U = 2.5 eV on Fe)", "starting_structure": "a calculated one, made by putting other elements into a structure from the Materials Project or the Crystallography Open Database and relaxing it with the learned potential PET-OMat"}, "values": {"filled_shells": {"Fe 3d": {"electrons_per_atom": 5.4, "centre_eV": -5.17, "lower_mark_eV": -6.2, "upper_mark_eV": -2.0}, "F 2p": {"electrons_per_atom": 5.5, "centre_eV": -1.59, "lower_mark_eV": -3.9, "upper_mark_eV": -0.3}}, "shares_within_0.3_eV_of_the_valence_band_top_percent": {"F 2p": 100}, "shares_within_0.3_eV_of_the_conduction_band_bottom_percent": {"F 2p": 54, "Fe 3d": 43, "the rest": 3}, "shares_of_the_highest_filled_state_percent": {"F 2p": 100}, "shares_of_the_lowest_empty_state_percent": {"F 2p": 54, "Fe 3d": 42, "the rest": 4}, "other_spins_edge_below_the_valence_band_top_eV": 0.25, "other_spins_edge_above_the_conduction_band_bottom_eV": 0.26, "top_and_bottom_have_opposite_spins": true}, "ground_state": {"method": "r²SCAN+U", "program": "our DFT code", "energy_above_hull_meV_per_atom": 13, "magnetic_order": "ferromagnetic", "kind_of_order_is_decided_in_this_method": false}, "notes_on_the_results": {"notes": ["The remaining notes are on the crystal's structure and ground state.", "The crystal lies 13 meV per atom above another structure of this formula, one from OQMD in space group R-3.", "The magnetic order is undecided, since the lowest states are too close to rank with confidence.", "The gap depends on the order: in r²SCAN+U and on the same k-points, another state, with opposed spins and no net moment, has a gap that is 0.10 eV wider."]}, "run_times": {"this_property": ["Our DFT code, r²SCAN+U single point with density of states (16 atoms, 75 k-points, 726-point k-mesh for the density of states, spin-polarised): 63 s on 16 vCPUs (Intel Xeon)."]}}